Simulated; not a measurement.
{"formula": "Mg3(BO3)F3", "space_group": "P6_3/m", "property": "point defect", "of": {"defect": "O on F's site"}, "method": {"name": "r²SCAN supercell at one k-point, searched from several starting structures in PBEsol, relaxed in VASP, given its energies by single points in our DFT code, corrected for its size, and set against HSE06's band edges", "program": "VASP 6.6.1 for the supercells' structures, with our DFT code for their energies, our DFT code for the band edges and the permittivity, and pydefect 0.10.1 for the correction", "known_error": "This sort of defect wasn't checked systematically, but donors' levels deeper than 0.1 eV were 0.4 eV from measured ones on average, and anion vacancies' 0.6 eV; formation energies were 0.5 eV off for Schottky and Frenkel pairs, nearly all in halides, and a like calculation of neutral oxygen vacancies was 0.8 eV off. All those tests but the oxygen vacancies' had VASP's energies for the supercells, and not our DFT code's. The cells weren't relaxed again in our DFT code, which would usually change the energies only slightly. A capture's relaxation and emission peak are more sensitive to that."}, "notes": ["The remaining notes are on the crystal's structure and ground state.", "The gap in r²SCAN is typically 20 to 30% too narrow, by our tests."], "caution": "Some of these results are doubtful; see the notes after them.", "structure": {"cell": {"a": 8.806, "c": 3.088}, "sites": [["Mg", "6h", 0.367, 0.0299, 0.25], ["B", "2c", "1/3", "2/3", 0.25], ["O", "6h", 0.1545, 0.6042, 0.25], ["F", "6h", 0.3, 0.2101, 0.25]], "relaxed_in": "r²SCAN", "starting_structure": "a calculated one from the Materials Project"}, "values": {"host_band_gap_eV": 7.59, "stable_charges": null, "transition_levels": [{"charges": "+1/0", "above_valence_band_eV": null, "below_conduction_band_eV": null}, {"charges": "0/-1", "above_valence_band_eV": 3.38, "below_conduction_band_eV": 4.2}], "formation_energy_with_fermi_level_at_valence_band_top_eV": {"+1": null, "0": 1.66, "-1": 5.04}, "formation_energy_with_fermi_level_in_mid_gap_eV": 1.24, "growth_for_these_energies": {"favours_the_defect": "most", "chemical_potentials_from_elements_at_0_K_eV": {"O": -1.1, "F": -3.42}, "in_equilibrium_with": ["O₂ gas at 1000 K and 1 bar", "solid MgO from the Materials Project", "solid Mg₅(BO₃)₃F from the Materials Project"]}, "opposite_growth": {"chemical_potentials_from_elements_at_0_K_eV": {"O": -4.78, "F": -5.17}, "in_equilibrium_with": ["solid MgF₂ from the Materials Project", "solid MgO from the Materials Project", "solid B₆O from the Materials Project"], "adds_to_formation_energy_eV": 1.93}, "unpaired_electrons": {"+1": null, "0": 1, "-1": 0}, "capture_of_a_carrier": {"charge_before": 0, "captures": "electron", "zero_phonon_line_eV": 4.2, "relaxation_energy_eV": null, "mean_phonon_energy_meV": null, "huang_rhys_factor": null, "classical_barrier_to_nonradiative_capture_eV": null, "emission_peak_if_radiative_eV": null, "emission_width_at_300_K_eV": null}}, "ground_state": {"method": "r²SCAN", "program": "our DFT code", "energy_above_hull_meV_per_atom": 0, "magnetic_order": "none"}, "notes_on_the_results": {"notes": ["Charges from +1 to −1 were calculated, in a supercell of 120 atoms whose images lie 10.8 Å apart. There, at one mean-value k-point, away from Γ, VASP relaxed about 16 defect structures with PBEsol, and then, with r²SCAN, the best at each charge that the defect held. A relaxation stops, often at its first step in the second functional, once it is predicted to gain under 4 meV more in the first or 8 meV in the second, and that gain is counted. One that runs out of steps may have up to 50 meV left. The size correction (after Kumagai and Oba) uses a static permittivity of 5.3 to 5.6 by axis.", "Aligned by the mean electrostatic potential, HSE06's valence-band top lies 0.94 eV below r²SCAN's, and its conduction-band bottom 0.24 eV above r²SCAN's, whose gap is 6.41 eV with the supercell's settings. Unless it is said below, a deep level stays put while those edges move, so its depth changes by that edge's shift.", "The formation energies and levels are from single points in our DFT code with r²SCAN, at the same k-point, on the structures that VASP relaxed: the perfect cell's and the defect's at charges of +1, 0 and −1. The elements' energies are our DFT code's too, as the chemical potentials are. The structures, the spins, the orbitals that decide which states count and the relaxation that follows a capture are VASP's. So are r²SCAN's own gap and band edges above, and the energy by which the perfect crystal traps a carrier, which therefore compares only roughly with the energies here.", "At a charge of −1, it has 3 Mg at 1.85 to 1.88 Å, where F had 3 Mg at 1.95 to 1.99 Å. At a charge of 0, with one unpaired electron and 91% of the atoms' spin on one O, it has 3 Mg at 2.00 to 2.03 Å, where F had 3 Mg at 1.95 to 1.99 Å. At a charge of +1, it has 1 O at 1.51 Å and 2 Mg at 1.95 to 2.06 Å, where F had 3 Mg at 1.95 to 1.99 Å (of which 1 Mg is now 2.25 Å away), and lies 0.8 Å off the site, and one O atom has moved 0.8 Å towards the defect's site.", "At a charge of 0 the defect can capture an electron from the conduction-band bottom, which frees 4.20 eV. The energy that the atoms then give to phonons is too sensitive to the small forces that were left on the initial structure, so it isn't given, and nor is what follows from it. Any error in HSE06's gap passes into these energies. The electron is taken from its band's edge, though by this method it first traps itself in this crystal, by 1.31 eV, which would lower the zero-phonon line by as much.", "F₂ and O₂ are taken as no richer than at 1000 K and 1 bar, and all else is at 0 K. With the Fermi level less than 2.55 eV below the conduction-band bottom its energy is below zero, so it would form until it had pushed the Fermi level back.", "By this method, the last hole at a charge of +1 is bound hardly more deeply, if at all, than one that traps itself in the perfect crystal, which gains 1.33 eV with its self-interaction avoided. So it may belong or pass to the host, and that charge may not be stable. Only the nearest neighbours are listed, so longer bonds may be left out. HSE06 often makes so wide a gap too narrow, by a few tenths of an eV or, in the widest, by over 2 eV, so levels may lie further from one edge or both than is given, and one just inside the true gap may be missed. The edges' error also passes into the formation energies of charged states, and of those with a shallow or localised carrier.", "At positive charges the search also started with this O bonded to a neighbouring atom. Where that left a charge with several likely forms, r²SCAN relaxed each, and chose among them. A lower form that none of the starts leads to isn't ruled out.", "With two or more holes, this defect may have a lower structure than the search found, since the atoms around it can then bond or move in more ways than were tried. So the values that this is likeliest to change aren't given, and the others are for the structures that were found."]}, "run_times": {"this_property": ["Our DFT code, r²SCAN single point (20 atoms, 72 k-points): 12 s on 4 vCPUs (Intel Xeon).", "Our DFT code, HSE06 single point with band energies (20 atoms, 54 k-points, bands at 1 k-point): 32 s on 16 vCPUs (AMD EPYC).", "Our DFT code, r²SCAN single point with band energies (20 atoms, 160 k-points, bands at 4 k-points): 13 s on 4 vCPUs (Intel Xeon).", "Our DFT code, r²SCAN DFPT Γ-point phonons, permittivity and Born charges with their ground state (20 atoms, 72 k-points, further k-points of its own for the field's response): 29 s on 16 vCPUs (AMD EPYC).", "pydefect, finite-size charge corrections, 18 runs: 2 to 5 s each on 4 vCPUs (AMD EPYC), summing to 53 s.", "Our DFT code, r²SCAN single point, 4 runs (120 atoms, 1 k-point): from 30 s to 2.1 min (both of those: charged cell) on 4 vCPUs (Intel Xeon), summing to 4.5 min.", "Its runs, timed or not, include those on the perfect crystal, and any on an element, but not those behind its hull of competing phases."]}}